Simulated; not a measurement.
{"formula": "Tl2SnAs2O6", "space_group": "P-3m1", "property": "one free layer's structure and bands, and the energy to peel it off the crystal", "method": {"name": "r²SCAN+rVV10, with HSE06 for the gap that is marked so", "program": "dft", "known_error": "In our tests its exfoliation energies lay within the wide scatter of measurements for three crystals and 35% under the one measurement for a fourth, the gaps of 11 monolayers were on average a fifth narrower than tunnelling spectra give on a substrate (which itself narrows them), and the ionisation energies of three dichalcogenides were within 0.15 eV of the usual values on a substrate, so that with the narrow gaps their affinities came out 0.4 to 0.6 eV too large, while wide-gap BN's ionisation energy was 1.5 eV too small. Those tests were all without HSE06."}, "notes": ["The layer's other figures leave out spin–orbit coupling.", "The layer was relaxed with about 14 Å of vacuum between its images, keeping its symmetry, and wasn't tested for distortions or unstable vibrations. Its cell is converged to about 0.3% by its stress, with any steps made between relaxations in fixed cells.", "The space group and the ground state are the bulk crystal's, as are the sizes of the errors in the later notes, though their warnings about the method hold for the layer too.", "The remaining notes are on the crystal's structure and ground state.", "The gap in r²SCAN+rVV10 is typically 20 to 30% too narrow, by our tests.", "With spin–orbit coupling a gap in r²SCAN+rVV10 is usually too narrow, so it needn't be nearer the real one than the gap without."], "caution": "Some of these results are doubtful; see the notes after them.", "values": {"exfoliation_energy_meV_per_Å2": 21.7, "exfoliation_energy_meV_per_atom": 53, "exfoliation_energy_from_a_better_stacking_meV_per_Å2": 28.0, "layer_band_gap_eV": 3.62, "layer_gap_is_direct": null, "layer_least_direct_gap_eV": 3.65, "layer_least_direct_gap_at": "Γ", "layer_band_gap_hse06_eV": 4.32, "layer_band_gap_with_spin_orbit_eV": 3.61, "layer_ionisation_energy_eV": 5.58, "layer_electron_affinity_eV": 1.96, "layer_magnetic_order": "none", "layer_thickness_between_outermost_nuclei_Å": 5.07, "layer_strain_when_freed_percent": -0.3, "layer_spacing_in_the_crystal_Å": 6.8, "shortest_contact_between_layers_Å": 3.33}, "structure": {"free_layer": {"layer_group_in_its_standard_setting": "p-3m1", "cell": {"a": 5.552, "b": 5.552, "gamma": 120.0}, "columns": ["element", "x", "y", "height_Å"], "atoms": [["Tl", 0.3333, 0.6667, -2.535], ["Tl", 0.6667, 0.3333, 2.535], ["Sn", 0.0, 0.0, 0.0], ["As", 0.6667, 0.3333, -0.472], ["As", 0.3333, 0.6667, 0.472], ["O", 0.3413, 0.1706, -1.278], ["O", 0.8294, 0.1706, -1.278], ["O", 0.8294, 0.6587, -1.278], ["O", 0.1706, 0.3413, 1.278], ["O", 0.1706, 0.8294, 1.278], ["O", 0.6587, 0.8294, 1.278]], "relaxed_in": "r²SCAN+rVV10"}, "bulk_crystal": {"cell": {"a": 5.566, "c": 6.802}, "sites": [["Tl", "2d", "1/3", "2/3", 0.3806], ["Sn", "1a", 0, 0, 0], ["As", "2d", "1/3", "2/3", 0.9332], ["O", "6i", 0.171, 0.829, 0.8125]], "relaxed_in": "r²SCAN+rVV10", "starting_structure": "a calculated one, made by putting other elements into a structure from the Materials Project or the Crystallography Open Database and relaxing it with the learned potential PET-OMat"}}, "ground_state": {"method": "r²SCAN+rVV10", "program": "dft", "energy_above_hull_meV_per_atom": 17, "magnetic_order": "none"}, "notes_on_the_results": {"notes": ["By an estimate from runs of rigid layers, the crystal would gain 6.3 meV/Å² by sliding its layers to another stacking.", "The layer's gap comes out indirect, with its valence top at M and its conduction bottom at Γ, but by under 0.1 eV, too little for the method to settle.", "In HSE06, by the DFT code, at the same positions and without spin–orbit coupling, the layer's gap is 4.32 eV, direct or nearly so. The crystal's gap in HSE06 is 3.39 eV.", "In the DFT code's r²SCAN+rVV10, the layer's gap is 3.61 eV with spin–orbit coupling and 3.62 eV without.", "The shortest contact between the crystal's layers is Tl–O, which may be partly a chemical bond, unlike those in the van der Waals crystals of our tests."]}, "run_times": {"this_property": ["r²SCAN+rVV10 single point, 9 runs (11 atoms): from 4 s (4×4×4 k-mesh) to 16 s (16 k-points, cell with vacuum) on 4 vCPUs, summing to 79 s.", "r²SCAN+rVV10 relaxation in a fixed cell, 3 runs (11 atoms, 16 k-points, cell with vacuum): from 9 s (4 steps) to 22 s (5 steps) on 4 vCPUs (Intel Xeon), summing to 41 s.", "r²SCAN+rVV10 single point with band energies, 4 runs (11 atoms, 16 k-points, cell with vacuum): from 5 s (bands at 33 k-points) to 11 s (bands at 30 k-points) on 16 vCPUs, summing to 30 s.", "HSE06 single point with band energies, 2 runs (11 atoms, bands at 3 k-points): 22 s (4×4×4 k-mesh) and 32 s (16 k-points, cell with vacuum) on 16 vCPUs.", "r²SCAN+rVV10+SOC single point with band energies (11 atoms, 16 k-points, bands at 8 k-points, cell with vacuum): 19 s on 16 vCPUs (Intel Xeon).", "Together these used 35 vCPU-minutes."]}}